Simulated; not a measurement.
{"step": "WF3* → WF2* + F*", "face": "tetragonal WSi₂(112)", "about": "Part of a network of reactions for the thermal atomic layer deposition of WSi2 on itself. The slab was cut from the crystal at rev-vdW-DF2's lattice (a = 3.226, c = 7.858 Å), and is 8.4 Å thick, with its lowest 57% of atoms held and Si outermost. In rev-vdW-DF2 it had the lowest surface energy of 19 endings of 9 low-index faces that aren't polar, each in its smallest cell, at chemical potentials midway between those of the film's equilibria with its two neighbouring solids. In rev-vdW-DF2's tests of this slab with Cl, CO and an adatom, a finer k-mesh than the energies' moved an energy of adsorption by up to 0.005 eV (0.3%), a wider cell (where the site was the same) by 0.04 eV (2.4%), and more held layers by 0.09 eV (5.5%), where the percentages are of those energies' mean size. Its outer atoms shift off their symmetric places, in patterns that lie within 0.02 eV a cell of one another. The film is taken to be this form of the crystal, though it may grow in another, or be amorphous.", "method": "Plane-wave PAW DFT in our DFT code. rev-vdW-DF2 made the structures and vibrations, from starts that learned potentials proposed, and r²SCAN+rVV10, optB88-vdW and RPBE are single points on those structures. optB88-vdW is close kin to rev-vdW-DF2, so their agreement shows little, and RPBE has no dispersion, so it binds large fragments too weakly. A star marks what is adsorbed. Each fragment is alone in its cell on a clean face, where a film that grows is crowded and rough. Energies are electronic, with no zero-point energy unless they say so. The slab is W24Si60, with its lowest 48 atoms held, in a cell of 1.24 nm² by 25 Å, with a dipole correction. Its k-mesh is 2×2 shifted for structures and 3×3 for energies, which are extrapolated from a Gaussian smearing of 0.2 eV. Each energy had a search for lower electronic states. rev-vdW-DF2's also tested for a magnet, and the other methods have spin only where it found one. Wavenumbers are with the slab held still, so by the reduced mass the stretch of a bond to one of its atoms is too low, by up to about half where that atom is much the lighter. Reactants and products are each at their lowest found, and apart, from runs that aren't among those timed here. Atoms count as bonded within 1.22 times the sum of their covalent radii plus 0.1 Å, and hollows of different stacking aren't told apart.", "search": "The learned potential PET-MAD began 18 scans and 40 guesses with the bonds half made, and refined the lowest, which it also tried at 24 other places. Another learned potential climbed from 32 copies of the lowest tops. DFT tried 2 of the lowest paths, and a lower one may exist. Moves between sites and conformers are taken to be faster than the step. One calculator jumped between all these structures, which is the likely cause of any warning on its trajectory's energy.", "known_errors": ["Against 15 barriers of small molecules on Ru, Rh, Ir and NiAl, derived from measurements (three are those of functionals that match molecular beams, one of them RPBE), the mean absolute error was 0.41 eV (46% of the mean size) in rev-vdW-DF2, 0.50 (55%) in r²SCAN+rVV10, 0.35 (39%) in optB88-vdW and 0.16 (18%) in RPBE. On average rev-vdW-DF2 put the 7 from the gas 0.56 eV (77%) too low, the 5 splittings on the surface 0.29 eV (31%) too low and the 3 recombinations 0.28 eV (22%) too high. In rev-vdW-DF2, 29 differences between them of over 0.2 eV (0.87 on average) were 58% off, and 86% had the right sign. So rev-vdW-DF2 missed our pass mark (0.2 eV and 25%, with differences under 50% off and 85% right in sign). RPBE met it. Trends between faces are barely tested. No measured case had a halogen, a precursor or a large ligand, or was on Mo or a silicide.", "In all 26 whole reactions that were checked against tabulated enthalpies (of metal halides, carbonyls and RuO₄), all four methods put the way from the gaseous precursor to the film too far uphill, by a mean 1.6 to 1.9 eV a molecule (47% to 57% of the mean size). Their spread doesn't show this error, and how it's shared among the steps is unknown.", "A random 162 steps were searched again on PET-MAD alone, about three times as hard and from another seed. In rev-vdW-DF2 its top was over 0.1 eV lower (about 14% of a typical barrier) in 24, and that much higher in 11. Only 10 of the lower ones were converged saddles that lead to the products, and those were at most 0.5 eV lower.", "As a test of the program alone, VASP made r²SCAN+rVV10 single points on the same structures for 1099 steps of smaller fragments without spin. Its barriers differed from our DFT code's by a mean 0.004 eV (0.6% of their mean size), and by at most 0.03."], "outcome": "The top is a saddle that was converged on DFT's forces, with a negative curvature along its mode. DFT relaxations from its two sides gave the structures before and after it. Those could stop at 0.05 eV/Å, so either may be a shelf and no true minimum.", "top_above_the_reactants_eV": {"rev-vdW-DF2": 0.03, "r²SCAN+rVV10": 0.07, "optB88-vdW": 0.02, "RPBE": 0.0, "range": "0.07 eV, of values near zero (0.05 eV without RPBE)"}, "reaction_energy_eV": {"rev-vdW-DF2": -1.34, "r²SCAN+rVV10": -1.37, "optB88-vdW": -1.34, "RPBE": -1.55, "range": "0.21 eV, 15% of their mean size (0.03 eV without RPBE)", "signs": "agree"}, "rates": {"about": "By transition-state theory, at kT/h over the highest in free energy of the top and the two sides, with no tunnelling, diffusion or count of equivalent paths. Where two fragments meet, a constant is per site, and is to be multiplied by both coverages. The adsorbate's atoms vibrate harmonically on a rigid slab, with imaginary modes and those under 50 cm⁻¹ raised to that, which understates the entropy of what is loosely bound.", "°C": [200, 300, 400], "forward": {"rev-vdW-DF2_zero_point_change_to_the_top_eV": -0.01, "rev-vdW-DF2_prefactor_over_the_top_at_300_°C_per_s": "5.1e+12", "log10_rate_constant_per_s": {"rev-vdW-DF2": [12.5, 12.5, 12.6], "r²SCAN+rVV10": [12.1, 12.2, 12.3], "optB88-vdW": [12.6, 12.6, 12.7], "RPBE": [12.8, 12.8, 12.8], "range": [0.7, 0.6, 0.5], "range_without_RPBE": [0.5, 0.4, 0.4]}}, "backward": {"rev-vdW-DF2_zero_point_change_to_the_top_eV": -0.01, "rev-vdW-DF2_prefactor_over_the_top_at_300_°C_per_s": "7.5e+11", "log10_rate_constant_per_s": {"rev-vdW-DF2": [-2.7, -0.2, 1.6], "r²SCAN+rVV10": [-3.4, -0.7, 1.1], "optB88-vdW": [-2.5, 0.0, 1.8], "RPBE": [-4.6, -1.7, 0.3], "range": [2.1, 1.7, 1.5], "range_without_RPBE": [0.9, 0.7, 0.7]}}}, "in_rev-vdW-DF2": {"apart": {"WF3*": "W to 5 Si and 2 W; F to 1 Si (×2)", "WF2*": "W to 5 Si and 2 W", "F*": "F to 1 Si"}, "along_the_path": {"before": {"eV_against_the_top_on_the_structures_mesh": -0.03, "parting_W1–F2_Å": 2.3, "bonded": "W to 5 Si and 2 W; F to 1 Si (×2)"}, "top": {"eV_against_the_top_on_the_structures_mesh": 0.0, "parting_W1–F2_Å": 2.59, "bonded": "W to 5 Si and 2 W; F to 1 Si (×2)"}, "after": {"eV_against_the_top_on_the_structures_mesh": -0.77, "parting_W1–F2_Å": 3.18, "bonded": "W to 5 Si and 2 W; F to 1 Si (×2)"}}, "at_the_top": {"bonds_to_the_slab_Å": {"W1–Si(s)": [2.5, 2.5, 2.68, 2.69, 2.71], "W1–W(s)": [3.26, 3.29], "F2–Si(s)": [1.71], "F4–Si(s)": [1.87]}, "own_bonds_Å": {"W1–F3": 1.87, "W1–F4": 2.14}, "bader_charge_e": -1.25, "bader_charges_e": {"W1": 0.99, "F2": -0.84, "F3": -0.6, "F4": -0.8}, "work_function_eV": {"clean": 4.63, "with_it": 5.11}, "d_band_centre_of_the_bonded_atoms_when_clean_eV": -0.31, "largest_move_of_a_slab_atom_Å": 0.32, "wavenumbers_cm-1": "110i 82 106 138 141 172 190 197 286 381 502 629", "structure_Å": "W1 0.00 0.00 0.89; F2 -1.79 -1.79 1.39; F3 -0.12 -0.14 2.75; F4 1.45 1.45 1.50; Si(s) 0.02 0.04 -1.82; W(s) 2.43 -0.67 -1.18; W(s) -0.71 2.45 -1.18; Si(s) -1.70 -1.70 -0.31; Si(s) 1.68 1.71 -0.34; Si(s) 0.81 -2.20 0.03; Si(s) -2.20 0.80 0.02"}}, "notes": ["Past the top further bonds part, to give WF* + 2 F*, so the path doesn't end at the equation's products, and any backward rate follows only from detailed balance."], "run_times": ["a search for a fragment's poses with the learned potential PET-MAD (88 atoms): 654 s on 16 vCPUs (AMD EPYC).", "a search for a step's saddles with the learned potential PET-MAD (88 atoms): 724 s on 16 vCPUs (Intel Xeon).", "rev-vdW-DF2 search for a saddle and its ends in our DFT code, with the learned potential PET-MAD choosing the steps (88 atoms): 607 s on 16 vCPUs (Intel Xeon).", "rev-vdW-DF2 relaxation of a slab in our DFT code (84 atoms): 26 s on 16 vCPUs (AMD EPYC).", "rev-vdW-DF2 single point on a slab in our DFT code, with a search for lower electronic states, 3 runs (84 to 88 atoms): 16 to 342 s each on 16 vCPUs (AMD EPYC).", "r²SCAN+rVV10 single point on a slab in our DFT code, with a search for lower electronic states, 2 runs (84 to 88 atoms): 82 to 118 s each on 16 vCPUs (AMD EPYC).", "optB88-vdW single point on a slab in our DFT code, with a search for lower electronic states, 2 runs (84 to 88 atoms): 29 to 59 s each on 16 vCPUs (AMD EPYC).", "RPBE single point on a slab in our DFT code, with a search for lower electronic states, 2 runs (84 to 88 atoms): 19 to 54 s each on 16 vCPUs (AMD EPYC).", "searches for saddles and their ends with a learned potential, and not DFT (88 atoms): 16 s on one shared H100.", "rev-vdW-DF2 force constants of an adsorbate by finite differences in our DFT code (88 atoms): 430 s on 16 vCPUs (AMD EPYC)."]}